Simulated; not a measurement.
{"formula": "Ba2Cu2NpSe5", "space_group": "C2/m", "property": "effective masses", "method": {"name": "r²SCAN+rVV10 without spin–orbit coupling or phonons, as the bare bands' conductivity masses, averaged over each edge's carriers at 300 K", "program": "The DFT code and BoltzTraP2 26.3.1", "known_error": "We have no test on magnets or on bands as narrow as its electrons', whose masses depend strongly on the functional, and whose real carriers often hop as small polarons."}, "notes": ["A carrier's mass is the harmonic mean over directions.", "The distance to the next band is the least at one k-point, among the states within 0.1 eV of the edge.", "The masses are averaged over magnetic domains.", "The moments are held in their order, which a real crystal may have lost at 300 K. Another order, even of nearly the same energy, can halve or double a heavy mass.", "In reality an actinide's 5f bands are much changed by spin–orbit coupling and by correlation, which are left out, so the figures for any edge that is made of them are only a rough guide.", "The remaining notes are on the crystal's structure and ground state.", "A partly filled 5f shell has several states in r²SCAN, and a calculation can end in one that is up to 0.1 eV per atom above the lowest, with another gap and another ranking of the magnetic orders.", "The ground state's moments on neptunium are the spins alone, without the orbital moments that spin–orbit coupling brings. The real moments on neptunium, and their order, may be quite different, or they may vanish.", "r²SCAN puts the filled 5f levels of neptunium too high and the empty ones too low, so the real gap may be much wider than r²SCAN's.", "r²SCAN+rVV10 can choose the wrong magnetic order, or give one to a crystal that really has none."], "caution": "Some of these results are doubtful; see the notes after them.", "values": {"electron_mass_mₑ": 4.2, "electron_masses_by_direction_mₑ": {"at 7° from c": 2.8, "along b": 5.4, "at 7° from the normal to the bc plane": 6.1}, "electron_density_of_states_mass_mₑ": 4.4, "effective_density_of_conduction_states_at_300_K_per_cm3": 2.3e+20, "distance_to_the_next_conduction_band_of_its_spin_eV": 0.03, "hole_mass_mₑ": 1.3, "hole_masses_by_direction_mₑ": {"along b": 0.7, "at 3° from a": 1.4, "at 3° from the normal to the ab plane": 7.6}, "hole_density_of_states_mass_mₑ": 1.9, "effective_density_of_valence_states_at_300_K_per_cm3": 6.5e+19, "distance_to_the_next_valence_band_of_its_spin_eV": 0.01}, "structure": {"cell": {"a": 14.038, "b": 4.219, "c": 9.661, "beta": 115.96}, "sites": [["Ba", "4i", 0.1755, 0, 0.6999], ["Cu", "4i", 0.4475, 0, 0.7082], ["Np", "2a", 0, 0, 0], ["Se", "2d", 0, 0.5, 0.5], ["Se", "4i", 0.1473, 0, 0.311], ["Se", "4i", 0.3839, 0, 0.0621]], "relaxed_in": "r²SCAN+rVV10", "starting_structure": "a calculated one, made by putting other elements into a structure from the Materials Project or the Crystallography Open Database and relaxing it with the learned potential PET-OMat"}, "ground_state": {"method": "r²SCAN+rVV10", "program": "dft", "energy_above_hull_meV_per_atom": 0, "magnetic_order": "antiferromagnetic"}, "notes_on_the_results": {"notes": ["The gap of these bands, 0.57 eV, is well under HSE06's, 1.26, so their edges may be other states than the real ones, or have other shapes.", "The magnetic cell is twice as large as the crystal's primitive cell. That folds the bands, so the next band can be the same one, brought from another wavevector.", "The remaining notes are on the crystal's structure and ground state.", "The ground state's band edges weren't searched for again with spin–orbit coupling, so its gap with that may be too wide."]}, "run_times": {"this_property": ["r²SCAN+rVV10 single point with band energies, 5 runs (20 atoms, 72 k-points, spin-polarised): from 3.7 min (bands at 320 k-points) to 14 min (bands at 262 k-points) on 16 vCPUs, summing to 35 min.", "BoltzTraP2, band interpolation and Boltzmann transport (20 atoms, 14 bands, 586 irreducible k-points): 9 s on 4 vCPUs (AMD EPYC).", "Together these used 9.3 vCPU-hours."]}}